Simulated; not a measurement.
{"formula": "Sr3Ca12La", "space_group": "P4/mmm", "property": "electric field gradients and quadrupole couplings", "method": {"name": "r²SCAN", "program": "dft", "known_error": "In our tests on 74 crystals, none a known magnet or with a U, 83 quadrupole couplings lay typically 10% from the measured ones, but small ones can be far off, and in four salts with nearly degenerate d orbitals Fe's Mössbauer splittings were mostly 1.6 to 3 times too large."}, "notes": ["The gradients are for atoms at rest. Vzz is the tensor's principal value of largest size. A coupling is the size of eQVzz/h, for the isotope's tabulated quadrupole moment Q (Stone, IAEA, INDC(NDS)-0833, 2021). A site's number counts its element's sites in the structure's order.", "The gradients are those of the magnetic state, whose order, uneven filling of the orbitals or slight distortion can give a site a gradient or an asymmetry that the structure's symmetry forbids. Where it makes a site's atoms differ, the largest is given. An NQR line leaves out the hyperfine field of that order, which would split it.", "The remaining notes are on the crystal's structure and ground state.", "r²SCAN can give a metal moments that are too large, or that the real one lacks, and can choose the wrong order."], "structure": {"cell": {"a": 5.696, "c": 22.451}, "sites": [["Sr", "1a", 0, 0, 0], ["Sr", "2g", 0, 0, 0.2561], ["Ca", "1c", 0.5, 0.5, 0], ["Ca", "1d", 0.5, 0.5, 0.5], ["Ca", "2h", 0.5, 0.5, 0.2541], ["Ca", "4i", 0, 0.5, 0.1278], ["Ca", "4i", 0, 0.5, 0.3823], ["La", "1b", 0, 0, 0.5]], "relaxed_in": "r²SCAN", "starting_structure": "a calculated one from the Alexandria database"}, "values": {"sites": {"Sr1": {"Vzz_1e21_V_per_m2": 0.55, "asymmetry": 0.0, "isotope": "87Sr", "quadrupole_coupling_size_MHz": 4.03, "highest_NQR_line_MHz": 0.671}, "Sr2": {"Vzz_1e21_V_per_m2": 0.7, "asymmetry": 0.0, "isotope": "87Sr", "quadrupole_coupling_size_MHz": 5.13, "highest_NQR_line_MHz": 0.855}, "Ca1": {"Vzz_1e21_V_per_m2": -0.08, "asymmetry": 0.0, "isotope": "43Ca", "quadrupole_coupling_size_MHz": 0.074, "highest_NQR_line_MHz": 0.016}, "Ca2": {"Vzz_1e21_V_per_m2": 1.36, "asymmetry": 0.0, "isotope": "43Ca", "quadrupole_coupling_size_MHz": 1.34, "highest_NQR_line_MHz": 0.288}, "Ca3": {"Vzz_1e21_V_per_m2": -0.27, "asymmetry": 0.0, "isotope": "43Ca", "quadrupole_coupling_size_MHz": 0.265, "highest_NQR_line_MHz": 0.057}, "Ca4": {"Vzz_1e21_V_per_m2": 0.62, "asymmetry": 0.35, "isotope": "43Ca", "quadrupole_coupling_size_MHz": 0.609, "highest_NQR_line_MHz": 0.129}, "Ca5": {"Vzz_1e21_V_per_m2": 0.36, "asymmetry": 0.6, "isotope": "43Ca", "quadrupole_coupling_size_MHz": 0.358, "highest_NQR_line_MHz": 0.074}, "La": {"Vzz_1e21_V_per_m2": 2.73, "asymmetry": 0.0, "Vzz_axis": "along c", "isotope": "139La", "quadrupole_coupling_size_MHz": 13.6, "highest_NQR_line_MHz": 2.91}}}, "ground_state": {"method": "r²SCAN", "program": "dft", "energy_above_hull_meV_per_atom": 26, "magnetic_order": "antiferromagnetic"}, "notes_on_the_results": {"notes": ["At Sr1, Sr2, Ca1, Ca2, Ca3, Ca4 and Ca5, a coarser mesh of k-points may change the gradient by up to a quarter, or by 0.04 × 10²¹ V/m² where it is small."]}, "run_times": {"this_property": ["r²SCAN single point with electric field gradients, 2 runs (32 atoms, spin-polarised): 11 min (36 k-points) and 20 min (100 k-points) on 16 vCPUs (AMD EPYC)."]}}